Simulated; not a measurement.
{"formula": "Ag3PO4", "space_group": "P-43n", "property": "the band gap in the modified Becke–Johnson potential, a semilocal stand-in for a hybrid", "method": {"name": "the mBJ potential, starting from the crystal as relaxed in r²SCAN", "program": "VASP 6.6.1", "run_in": "mBJ", "in_general": "Tran and Blaha's potential (2009) is made for gaps. It is self-consistent on the ground state's structure and magnetic order, without spin–orbit coupling. In our tests against measured gaps, it erred by 0.2 eV without bias for 29 common s–p semiconductors, where r²SCAN was 0.55 too low. mBJ averaged 0.7 too low for wide-gap insulators, 0.4 for empty d shells and 1.3 for copper(I). Open d shells can be far off. VASP gives the potential and its levels, and our own scripts find the band edges.", "caveats": ["The authors of mBJ fitted its two parameters to the measured band gaps of 23 solids, and this crystal may have been among them."]}, "values": {"band_gap_in_mBJ_in_eV": 2.08, "excess_of_the_least_direct_gap_over_the_band_gap_in_mBJ_in_eV": 0.12}, "structure": {"cell": {"a": 6.019}, "sites": [["Ag", "6c", 0.25, 0.5, 0], ["P", "2a", 0, 0, 0], ["O", "8e", 0.1488, 0.1488, 0.1488]], "relaxed_in": "r²SCAN", "starting_structure": "a measured one from the Crystallography Open Database"}, "notes_on_the_results": {"notes": ["Band gap in mBJ, by VASP, on the structure that r²SCAN gave: 2.08 eV, indirect, from M to Γ. The least direct gap is 2.19 eV, at Γ.", "The potential's strength c, which follows from the cell's mean of |∇ρ|/ρ, is 1.41. Becke and Johnson's own potential has c = 1.", "Band gap in r²SCAN itself, by our DFT code in the ground state: 0.59 eV, indirect, from M to Γ."]}, "run_times": {"this_calculation": ["VASP, mBJ ground state and band-edge search (16 atoms, 5×5×5 k-mesh): 3.5 min on 16 vCPUs (Intel Xeon)."]}}